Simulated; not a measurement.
{"formula": "Co3S4", "space_group": "C2/m", "property": "effective masses", "method": {"name": "r²SCAN without spin–orbit coupling or phonons, as the bare bands' conductivity masses, averaged over each edge's carriers at 300 K", "program": "The DFT code and BoltzTraP2 26.3.1", "known_error": "We have no test on magnets, whose masses depend strongly on the functional."}, "notes": ["A carrier's mass is the harmonic mean over directions.", "The distance to the next band is the least at one k-point, among the states within 0.1 eV of the edge.", "The masses are averaged over magnetic domains.", "The moments are held in their order, which a real crystal may have lost at 300 K. Another order, even of nearly the same energy, can halve or double a heavy mass.", "The remaining notes are on the crystal's structure and ground state.", "r²SCAN's large moments can open a gap in a chalcogenide or pnictide of Fe, Co or Ni that is really a metal, as FeSe is, though a real gap may also be over twice as wide.", "r²SCAN can choose the wrong magnetic order, or give one to a crystal that really has none."], "caution": "Some of these results are doubtful; see the notes after them.", "structure": {"cell": {"a": 11.992, "b": 3.363, "c": 5.825, "beta": 119.85}, "sites": [["Co", "2a", 0, 0, 0], ["Co", "4i", 0.2578, 0, 0.2679], ["S", "4i", 0.1356, 0, 0.4599], ["S", "4i", 0.3608, 0, 0.0252]], "relaxed_in": "r²SCAN", "starting_structure": "a calculated one from the Alexandria database"}, "values": {"electron_mass_mₑ": 1.4, "electron_masses_by_direction_mₑ": {"along b": 1.1, "at 22° from the normal to the ab plane": 1.2, "at 4° from [10−1]": 2.4}, "electron_density_of_states_mass_mₑ": 2.0, "effective_density_of_conduction_states_at_300_K_per_cm3": 7.3e+19, "distance_to_the_next_conduction_band_of_its_spin_eV": 0.09, "hole_mass_mₑ": 0.35, "hole_masses_by_direction_mₑ": {"at 27° from the normal to the ab plane": 0.3, "along b": 0.35, "at 8° from [10−1]": 0.44}, "hole_density_of_states_mass_mₑ": 0.54, "effective_density_of_valence_states_at_300_K_per_cm3": 9.9e+18, "distance_to_the_next_valence_band_of_its_spin_eV": 0.32}, "ground_state": {"method": "r²SCAN", "program": "dft", "energy_above_hull_meV_per_atom": 65, "magnetic_order": "antiferromagnetic"}, "notes_on_the_results": {"notes": ["The gap of these bands, 0.24 eV, is well under HSE06's, 1.21, but HSE06 can overstate the gaps of such compounds, so either may be the nearer.", "The real crystal may be a metal, without these band edges.", "The magnetic cell is twice as large as the crystal's primitive cell. That folds the bands, so the next band can be the same one, brought from another wavevector.", "The remaining notes are on the crystal's structure and ground state.", "The crystal lies 65 meV per atom above another structure of this formula, a measured one (COD 1011005) in space group Fd-3m."]}, "run_times": {"this_property": ["r²SCAN single point with band energies, 6 runs (14 atoms, 240 k-points, spin-polarised): from 15 s (bands at 1 k-point) to 57 s (bands at 271 k-points) on 16 vCPUs, summing to 4.0 min.", "BoltzTraP2, band interpolation and Boltzmann transport (14 atoms, 10 bands, 641 irreducible k-points): 13 s on 4 vCPUs (AMD EPYC).", "Together these used 65 vCPU-minutes."]}}